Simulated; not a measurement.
{"formula": "SmIrSi3", "space_group": "I4mm", "property": "orbital make-up of the electronic states", "method": {"name": "r²SCAN, with Löwdin's projections of the states", "program": "our DFT code", "known_error": "In our tests on 61 crystals, our DFT code and VASP agreed within 0.05 eV on a centre and 1 point on a share nine times in ten, but another choice of orbitals often changes a share by 10 to 60% of itself, and typically moves a centre by 0.1 eV, or by 0.3 for an early metal's d and 0.7 for a metal's p."}, "notes": ["Our DFT code projects the states on free atoms' orbitals, made orthogonal by Löwdin's method, and our own script averages over energy, so counts and shares are approximate.", "A shell's centre is the mean energy of the middle 80% of its filled states, over all its element's atoms, and its marks are the means around their 10% and 90% points. Its count includes its share of the bonds, so a formally empty shell has one too.", "Energies are from the Fermi level, and states are counted down to −12 eV, or −17 for Sm 5d and Si 3p. A shell may have gaps between its marks, so its centre is a mean and needn't be a level. Weight in a distant band can pull a mark far out, and the centre too.", "Densities of states are of both spins, and are converged to about 5%, except beside narrow peaks and in dips. Those at the Fermi level are averaged over about 0.1 eV, so beside a steep edge they take in its tail.", "The rest of the states lies in shells that aren't named, such as most elements' outer s, or in no orbital, as between the atoms. Most metals' empty p shells aren't projected on, so their neighbours' counts and shares take in part of that weight.", "The d shell of Sm is wide enough to take in part of the neighbours' states, so its weight in the filled states and at the Fermi level can be too high.", "These states are calculated without spin–orbit coupling, which would split Ir 5d.", "The remaining notes are on the crystal's structure and ground state.", "Sm is calculated as trivalent, with its 4f electrons held in the core, so their moment and levels are left out. Its PAW file is pslibrary's, regenerated with an added f projector that was set by agreement with VASP.", "The ground state's values with spin–orbit coupling are our DFT code's without it, plus the changes that VASP finds in r²SCAN, since our DFT code can't add it with our PAW files that hold 4f electrons in the core."], "structure": {"cell": {"a": 4.214, "c": 9.797}, "sites": [["Sm", "2a", 0, 0, 0], ["Ir", "2a", 0, 0, 0.3444], ["Si", "2a", 0, 0, 0.5836], ["Si", "4b", 0, 0.5, 0.2343]], "relaxed_in": "r²SCAN", "starting_structure": "a calculated one from the Materials Project"}, "values": {"filled_shells": {"Sm 5d": {"electrons_per_atom": 2.3, "centre_eV": -3.48, "lower_mark_eV": -8.8, "upper_mark_eV": -0.9}, "Ir 5d": {"electrons_per_atom": 8.1, "centre_eV": -4.04, "lower_mark_eV": -6.4, "upper_mark_eV": -1.9}, "Si 3p": {"electrons_per_atom": 2.7, "centre_eV": -4.38, "lower_mark_eV": -8.9, "upper_mark_eV": -1.3}}, "states_at_the_fermi_level_per_eV_per_atom": 0.26, "mean_states_per_eV_per_atom_in_ranges_from_the_fermi_level": {"−1.5 to 0 eV": 0.31, "−0.3 to 0 eV": 0.25, "0 to 0.3 eV": 0.3, "0 to 1.5 eV": 0.3}, "shares_at_the_fermi_level_percent": {"Si 3p": 45, "Sm 5d": 19, "Ir 5d": 18, "the rest": 18}, "states_at_the_fermi_level_per_eV_per_atom_of_its_element": {"Sm 5d": 0.25, "Ir 5d": 0.24, "Si 3p": 0.2}}, "ground_state": {"method": "r²SCAN", "program": "our DFT code", "energy_above_hull_meV_per_atom": 0, "magnetic_order_without_4f_moments": "none"}, "notes_on_the_results": {"notes": ["Within 1.5 eV of the Fermi level the density of states, per eV and atom and averaged over about 0.1 eV, is highest (0.42) at −1.25 eV. Within 1.5 eV of the Fermi level it is lowest (0.24) at −0.35 eV."]}, "run_times": {"this_property": ["Our DFT code, r²SCAN single point with density of states (5 atoms, 9×9×9 k-mesh, 17×17×17 k-mesh for the density of states): 33 s on 4 vCPUs (AMD EPYC)."]}}